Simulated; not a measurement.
{"formula": "Ba3Ag2In3", "space_group": "Cmcm", "property": "plasma frequency and Fermi velocity", "method": {"name": "r²SCAN", "program": "The DFT code and BoltzTraP2 26.3.1", "known_error": "In our tests on 28 metals, its plasma frequencies missed the measured ones by 13% in the median and were mostly too high, most of all in the magnets Fe and FeSn, at 1.7 and 2.6 times the measured."}, "notes": ["BoltzTraP2 interpolated the bands from 1386 irreducible k-points. The sums over the Fermi surface are at 300 K, without spin–orbit coupling. The plasma frequency is Drude's, unscreened. All electrons are taken to have one mean free path λ, which isn't calculated. Correlations that make electrons heavier are left out."], "structure": {"cell": {"a": 5.187, "b": 11.561, "c": 17.458}, "sites": [["Ba", "4c", 0, 0.1109, 0.25], ["Ba", "8f", 0, 0.4092, 0.1075], ["Ag", "8f", 0, 0.2933, 0.598], ["In", "4c", 0, 0.8085, 0.25], ["In", "8f", 0, 0.1243, 0.0373]], "relaxed_in": "r²SCAN", "starting_structure": "a calculated one from the Alexandria database"}, "values": {"plasma_frequency_eV": 2.45, "rms_fermi_velocity_1e5_m_per_s": 3.04, "resistivity_times_mean_free_path_1e-16_ohm_m2": 28.2, "lowest_plasma_frequency_eV": 2.28, "highest_plasma_frequency_eV": 2.73, "resistivity_times_mean_free_path_along_best_axis_1e-16_ohm_m2": 21.5, "resistivity_times_mean_free_path_along_worst_axis_1e-16_ohm_m2": 34.6}, "ground_state": {"method": "r²SCAN", "program": "dft", "energy_above_hull_meV_per_atom": 72, "magnetic_order": "none"}, "notes_on_the_results": {"notes": ["The plasma frequency is 2.73 eV along a, 2.31 along b and 2.28 along c, with a root mean square of 2.45. On their own k-mesh, these sums have 0.81 states per eV and atom at the Fermi level.", "The resistivity times λ is 21.5 × 10⁻¹⁶ Ω m² along a, 32.2 along c and 34.6 along b, with a harmonic mean of 28.2."]}, "run_times": {"this_property": ["r²SCAN single point with band energies, 10 runs (16 atoms, 96 k-points): from 15 s (bands at 42 k-points) to 2.6 min (bands at 320 k-points) on 16 vCPUs, summing to 11 min.", "BoltzTraP2, band interpolation and Boltzmann transport, 5 runs (16 atoms, 10 bands): from 3 s (42 irreducible k-points) to 16 s (1,386 irreducible k-points) on 4 vCPUs (AMD EPYC), summing to 32 s.", "Together these used 3.0 vCPU-hours."]}}